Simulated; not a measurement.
{"formula": "Ba2PdGa3", "space_group": "Pmm2", "property": "magnetic ground state among collinear orders", "method": {"name": "r²SCAN", "program": "dft", "known_error": "On metals with no moment on V to Ni or in an f shell in our tests, it told rightly whether a magnet has a net moment or is an antiferromagnet in 4 of 7, gave moments to 7 of 18 that have no magnetic order, and made weak magnets' moments several times too large. Its competing phases and elements may have used any of our builds. Put on one zero, their energies agreed within 0.13 meV per atom in nine of ten, but about one magnetic run in fifty ended in another state."}, "notes": ["The moments are spins alone, and a site's is that within a sphere whose radius is about 0.4 of its atom's shortest bond.", "A label such as Ga1 counts that element's sites, in the structure's order."], "caution": "Some of these results are doubtful; see the notes after them.", "values": {"magnetic_order": "antiferromagnetic", "kind_of_order_is_decided_in_this_method": true, "net_moment_μB_per_formula_unit": 0.0, "site_moments_μB": {"Ga1": [0.08, -0.08], "Ga2": [0.08, -0.08], "Ga3": [0.06, -0.06]}, "list_of_orders": [{"order": "the ground state's order", "energy_meV_per_magnetic_atom": -8.7}, {"order": "parallel spins", "energy_meV_per_magnetic_atom": 0}, {"order": "no moments", "energy_meV_per_magnetic_atom": 6.2}]}, "structure": {"cell": {"a": 4.411, "b": 4.942, "c": 7.711}, "sites": [["Ba", "1a", 0, 0, 0], ["Ba", "1c", 0.5, 0, 0.4871], ["Pd", "1b", 0, 0.5, 0.327], ["Ga", "1b", 0, 0.5, 0.6607], ["Ga", "1d", 0.5, 0.5, 0.1571], ["Ga", "1d", 0.5, 0.5, 0.823]], "relaxed_in": "r²SCAN", "starting_structure": "a calculated one from the Alexandria database"}, "ground_state": {"method": "r²SCAN", "program": "dft", "energy_above_hull_meV_per_atom": 53}, "notes_on_the_results": {"notes": ["By their coarse meshes of k-points, the list's energies can be several meV off.", "Spins are opposed in all of the Ga1–Ga3 pairs at 2.54 Å and in all of the Ga2–Ga3 pairs at 2.58 Å. Only some starts reach its moments, and DFT often gives such a metal moments that the real one lacks, so this one's may not be real.", "This is the lowest state found from seven collinear starts. The list's distances and energies, per Ga, are from rougher runs with fewer k-points, on the structure relaxed from parallel spins. With the two compared states relaxed and with the full k-points, this state lies 8.1 meV per Ga below parallel spins. Most of the moment lies outside the spheres of the atoms that count as magnetic, so these energies aren't couplings between those atoms' spins."]}}